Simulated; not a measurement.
{"formula": "In3Sb5O12", "space_group": "I-43m", "property": "Mössbauer parameters", "of": {"nucleus": "121Sb"}, "method": {"name": "r²SCAN", "program": "dft", "known_error": "In our tests its isomer shifts missed 16 measured ones by 0.5 mm/s on average, and its quadrupole couplings missed 83 measured ones of various elements, three of them Sb's, by 10% in the median."}, "notes": ["The parameters are for atoms at rest. Velocities are for the γ ray of 37.13 keV. The coupling is eQVzz, for the ground level's tabulated quadrupole moment Q of −543 mb (Stone, IAEA, INDC(NDS)-0833, 2021). A site's number counts its element's sites in the structure's order.", "The isomer shift is against InSb, from the density at the nucleus by a straight line that is fitted to the measured shifts of 16 sites. In our tests that line put InSb itself at +0.47 mm/s, and not at zero. How well it ranks similar crystals hasn't been tested.", "Spin–orbit coupling is left out, which can move the gradients at and beside In and Sb. In our tests it moved some heavy elements' by next to nothing, and Bi's in Bi₂Se₃ by over half.", "The remaining notes are on the crystal's structure and ground state.", "The gap in r²SCAN is typically 20 to 30% too narrow, by our tests."], "structure": {"cell": {"a": 10.582}, "sites": [["In", "12d", 0.25, 0.5, 0], ["Sb", "8c", 0.2412, 0.2412, 0.2412], ["Sb", "12e", 0.2836, 0, 0], ["O", "24g", 0.1027, 0.1027, 0.4028], ["O", "24g", 0.138, 0.138, 0.6607]], "relaxed_in": "r²SCAN", "starting_structure": "a calculated one from the Materials Project"}, "values": {"sites": {"Sb1": {"isomer_shift_mm_per_s": -3.22, "quadrupole_coupling_mm_per_s": 15.14, "Vzz_1e21_V_per_m2": -34.5, "asymmetry": 0, "Vzz_axis": "along ⟨111⟩"}, "Sb2": {"isomer_shift_mm_per_s": -2.39, "quadrupole_coupling_mm_per_s": 15.95, "Vzz_1e21_V_per_m2": -36.4, "asymmetry": 0.23, "Vzz_axis": "along ⟨100⟩"}}, "mean_isomer_shift_mm_per_s": -2.72}, "ground_state": {"method": "r²SCAN", "program": "dft", "energy_above_hull_meV_per_atom": 6, "magnetic_order": "none"}, "notes_on_the_results": {"notes": ["By Löwdin's projections, Sb1's valence shell holds 1.61 s and 1.96 p electrons, of which the p orbital along the axis of Vzz holds 0.89 electrons, and the two across it 0.53 each on average; Sb2's valence shell holds 1.61 s and 2.01 p electrons, of which the p orbital along the axis of Vzz holds 0.92 electrons, and the two across it 0.55 each on average. These counts move charge from anions to cations, so they compare only between sites with like neighbours, and to about 0.03 electron. In our tests such counts followed large changes of a gradient, but not always those of about 10%. In a few test crystals an s electron was worth about −19 mm/s of shift, and a p electron +1."]}, "run_times": {"this_property": ["r²SCAN single point with electric field gradients (40 atoms, 4×4×4 k-mesh): 41 s on 4 vCPUs (AMD EPYC).", "r²SCAN single point (40 atoms, 4×4×4 k-mesh): 73 s on 4 vCPUs (AMD EPYC).", "Together these used 7.6 vCPU-minutes."]}}